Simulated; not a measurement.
{"formula": "Ba4La2Cu6O13", "space_group": "Fmmm", "property": "relaxed structure and formation energy", "method": {"name": "r²SCAN+U (U = 3 eV on Cu)", "program": "dft", "known_error": "On oxides, oxysalts and halides of mono- and divalent Cu in our tests, each left out of the fit of its elements' energies, it missed measured formation enthalpies by 0.02 eV per atom on average. Its competing phases and elements may have used one too. Put on one zero, their energies agreed within 0.13 meV per atom in nine of ten, but about one magnetic run in fifty ended in another state."}, "notes": ["A learned potential took the relaxation's first steps, and DFT finished it. No distortion of lower symmetry was looked for, except any that an order of spins or orbitals brings, so the crystal may be unstable against one.", "The hull is built from a list of measured and predicted phases of these elements, in the same method. Most of those were relaxed by a learned potential and then loosely by DFT, which in a few left the potential's cell as it was.", "The energies of the metals with a U, and of O₂, F₂ and Cl₂, each have a shift that is fitted to measured formation enthalpies.", "A label such as Cu1 counts that element's sites, in the structure's order.", "The formation energy is relative to bcc Ba, double hcp La, Cu's fitted energy and O₂'s fitted energy.", "Our list of phases has no other structure of this formula, so none was compared.", "The relaxed crystal is itself among the listed phases, one from the Materials Project.", "In our tests on ten oxides and oxychlorides of divalent Cu, the gap in r²SCAN with a U missed measured ones by 0.4 eV on average, and was from 1.0 too narrow to 0.4 too wide.", "r²SCAN+U can choose the wrong magnetic order, or give one to a crystal that really has none."], "caution": "Some of these results are doubtful; see the notes after them.", "structure": {"cell": {"a": 7.794, "b": 7.945, "c": 23.758}, "sites": [["Ba", "16n", 0.2427, 0, 0.0941], ["La", "8d", 0.25, 0, 0.25], ["Cu", "8h", 0, 0.2366, 0], ["Cu", "16m", 0, 0.2482, 0.3258], ["O", "4a", 0, 0, 0], ["O", "8i", 0, 0, 0.182], ["O", "8i", 0, 0, 0.3151], ["O", "16j", 0.25, 0.25, 0.1838], ["O", "16m", 0, 0.2259, 0.4245]], "relaxed_in": "r²SCAN+U (U = 3 eV on Cu)", "before_relaxation": {"source": "a calculated one from the Materials Project", "space_group": "Fmmm", "cell": {"a": 7.848, "b": 8.002, "c": 24.049}, "sites": [["Ba", "16n", 0.2436, 0, 0.0941], ["La", "8d", 0.25, 0, 0.25], ["Cu", "8h", 0, 0.2369, 0], ["Cu", "16m", 0, 0.2486, 0.324], ["O", "4a", 0, 0, 0], ["O", "8i", 0, 0, 0.1833], ["O", "8i", 0, 0, 0.3152], ["O", "16j", 0.25, 0.25, 0.1845], ["O", "16m", 0, 0.2311, 0.4247]]}}, "values": {"formation_energy_eV_per_atom": -2.114, "energy_above_hull_meV_per_atom": 0, "band_gap_eV": 1.01, "density_g_per_cm3": 6.39, "volume_Å3_per_atom": 14.71, "magnetic_order": "antiferromagnetic", "kind_of_order_is_decided_in_this_method": true, "net_moment_μB_per_formula_unit": 0.0, "dimensions_of_bonding": 3, "is_polar": false, "nearest_neighbours_Å": {"Cu–O": 1.82, "La–O": 2.49, "Ba–O": 2.73}, "neighbours": {"Ba": "9 O at 2.73 to 2.95 Å", "La": "8 O (2 at 2.49 and 6 at 2.53 Å) [LaO₈ cube]", "Cu1": "3 O (2 at 1.82 and 1 at 1.88 Å) [CuO₃, flat, with angles of 99 and 161°]", "Cu2": "5 O (4 at 1.96 to 2.01 and 1 at 2.35 Å) [CuO₅ square pyramid]", "O1": "2 Cu at 1.88 Å (180° apart) and 4 Ba at 2.93 Å", "O2, O3 and O4": "2 Cu at 1.96 to 2.01 Å (165 to 169° apart), 2 La at 2.49 to 2.53 Å and 2 Ba at 2.82 to 2.95 Å", "O5": "2 Cu at 1.82 and 2.35 Å (166° apart) and 4 Ba (2 at 2.73 and 2 at 2.92 Å)"}, "shortest_distances_of_other_pairs_Å": {"La–Cu": 3.31, "Ba–Cu": 3.35, "Cu–Cu": 3.6, "Ba–La": 3.7, "Ba–Ba": 3.78, "La–La": 3.9}, "lowest_mixture_of_other_formulas": [{"formula": "BaCuO2", "space_group": "Cmcm", "share_of_atoms": 0.64, "formation_energy_eV_per_atom": -1.914, "structure_is_from": "the Materials Project"}, {"formula": "La2CuO4", "space_group": "I4/mmm", "share_of_atoms": 0.28, "formation_energy_eV_per_atom": -2.946, "structure_is_from": "the Materials Project"}, {"formula": "CuO", "space_group": "P4_2/mmc", "share_of_atoms": 0.08, "formation_energy_eV_per_atom": -0.803, "structure_is_from": "the Materials Project"}], "energy_above_that_mixture_meV_per_atom": 0}, "notes_on_the_results": {"notes": ["Occupations of the d shells' natural orbitals, out of 1 for each spin, with U = 3 eV on Cu: Cu1, majority 1.00 × 2, 0.99, 0.98, 0.92 and minority 1.00 × 2, 0.99, 0.97, 0.54; Cu2, majority 1.00 × 3, 0.98, 0.97 and minority 1.00 × 3, 0.97, 0.43.", "The electrons with a U may settle in several states, and this is the lowest that a search found in this cell.", "Whether the band gap is direct is left open, since the calculated cell is nearly 2 copies of a smaller one, whose bands it folds together."]}, "run_times": {"relaxation_and_ground_state": ["The learned potential PET-MAD, first guess at the structure, which DFT may not use (25 atoms): 9 s on 4 vCPUs (Intel Xeon).", "r²SCAN+U single point, 5 runs (25 atoms): from 22 s (48 k-points, light settings) to 70 s (25 k-points, spin-polarised, light settings) on 4 vCPUs (AMD EPYC), summing to 3.4 min.", "r²SCAN+U single point, 28 runs (spin-polarised): from 14 s (25 atoms, 48 k-points, light settings) to 75 s (50 atoms, 50 k-points) on 16 vCPUs (AMD EPYC), summing to 14 min.", "r²SCAN+U search for the lowest filling of the orbitals, 2 runs (25 atoms, 9 k-points, spin-polarised, light settings): 44 s to 3.5 min each on 4 vCPUs (AMD EPYC).", "r²SCAN+U relaxation, 3 runs (spin-polarised): from 49 s (25 atoms, 25 k-points, 7 steps) to 2.4 min (25 atoms, 100 k-points, 8 steps) on 16 vCPUs (AMD EPYC), summing to 4.5 min.", "r²SCAN+U single point (25 atoms, 48 k-points, spin-polarised, light settings): 45 s on 16 vCPUs (AMD EPYC).", "r²SCAN+U single point with band energies, 2 runs (25 atoms, 100 k-points, spin-polarised): 61 s (bands at 28 k-points) and 74 s (bands at 47 k-points) on 16 vCPUs (AMD EPYC).", "Together these used 6.3 vCPU-hours."]}}